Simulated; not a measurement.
{"formula": "GeRuTe", "space_group": "P2_1/c", "property": "Mössbauer parameters", "of": {"nucleus": "99Ru"}, "method": {"name": "r²SCAN", "program": "dft", "known_error": "In our tests its isomer shifts missed 11 measured ones by 0.06 mm/s on average, of a range of 1.9."}, "notes": ["The parameters are for atoms at rest. Velocities are for the γ ray of 89.4 keV. The coupling is eQVzz, for the excited level's tabulated quadrupole moment Q of +231 mb (Stone, IAEA, INDC(NDS)-0833, 2021).", "The isomer shift is against Ru metal, from the density at the nucleus by a straight line that is fitted to the measured shifts of 11 sites. Four of those are complex ions, which we calculated in salts of our own choice. We haven't compared this nucleus's calculated couplings with measured ones.", "Spin–orbit coupling is left out, which can move the gradients at and beside Te. In our tests it moved some heavy elements' by next to nothing, and Bi's in Bi₂Se₃ by over half.", "Where the asymmetry is near 1, the signs and Vzz's axis say little."], "caution": "The crystal's structure or ground state is in some doubt; see the notes after the results.", "structure": {"cell": {"a": 6.218, "b": 6.501, "c": 6.538, "beta": 118.25}, "sites": [["Ge", "4e", 0.148, 0.1611, 0.2948], ["Ru", "4e", 0.2465, 0.0013, 0.9922], ["Te", "4e", 0.3361, 0.6213, 0.1601]], "relaxed_in": "r²SCAN", "starting_structure": "a calculated one from the Alexandria database"}, "values": {"sites": {"Ru": {"isomer_shift_mm_per_s": -0.51, "quadrupole_coupling_mm_per_s": 0.97, "Vzz_1e21_V_per_m2": 12.6, "asymmetry": 0.93, "Vzz_axis": "along a"}}}, "ground_state": {"method": "r²SCAN", "program": "dft", "energy_above_hull_meV_per_atom": 71, "magnetic_order": "none"}, "notes_on_the_results": {"notes": ["By Löwdin's projections, Ru's d orbitals hold 7.51 electrons, and dxy + dx²−y² − (dxz + dyz)/2 − dz² is +0.20, with z along the axis of Vzz. These counts move charge from anions to cations, so they compare only between sites with like neighbours, and to about 0.03 electron. A positive imbalance makes Vzz more positive, but uneven p orbitals, which aren't counted, often outweigh it.", "The remaining notes are on the crystal's structure and ground state.", "In r²SCAN, a gap as narrow as this crystal's is often half the real one, or less."]}, "run_times": {"this_property": ["r²SCAN single point with electric field gradients (12 atoms, 180 k-points): 19 s on 4 vCPUs (AMD EPYC).", "r²SCAN single point (12 atoms, 180 k-points): 41 s on 4 vCPUs (AMD EPYC).", "Together these used 4.0 vCPU-minutes."]}}